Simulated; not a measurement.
{"formula": "Sc4Ni2Ru", "space_group": "R-3m", "property": "orbital make-up of the electronic states", "method": {"name": "r²SCAN, with Löwdin's projections of the states", "program": "our DFT code", "known_error": "In our tests on 61 crystals, our DFT code and VASP agreed within 0.05 eV on a centre and 1 point on a share nine times in ten, but another choice of orbitals often changes a share by 10 to 60% of itself, and typically moves a centre by 0.1 eV, or by 0.3 for an early metal's d and 0.7 for a metal's p."}, "notes": ["Our DFT code projects the states on free atoms' orbitals, made orthogonal by Löwdin's method, and our own script averages over energy, so counts and shares are approximate.", "A shell's centre is the mean energy of the middle 80% of its filled states, over all its element's atoms, and its marks are the means around their 10% and 90% points. Its count includes its share of the bonds, so a formally empty shell has one too.", "Energies are from the Fermi level, and states are counted down to −12 eV, or −17 for Sc 3d. A shell may have gaps between its marks, so its centre is a mean and needn't be a level. Weight in a distant band can pull a mark far out, and the centre too.", "Densities of states are of both spins, and are converged to about 5%, except beside narrow peaks and in dips. Those at the Fermi level are averaged over about 0.1 eV, so beside a steep edge they take in its tail.", "The rest of the states lies in shells that aren't named, such as most elements' outer s, or in no orbital, as between the atoms. Most metals' empty p shells aren't projected on, so their neighbours' counts and shares take in part of that weight.", "The d shell of Sc is wide enough to take in part of the neighbours' states, so its weight in the filled states and at the Fermi level can be too high."], "values": {"filled_shells": {"Sc 3d": {"electrons_per_atom": 1.9, "centre_eV": -1.8, "lower_mark_eV": -3.4, "upper_mark_eV": -0.3}, "Ni 3d": {"electrons_per_atom": 8.9, "centre_eV": -2.1, "lower_mark_eV": -2.8, "upper_mark_eV": -1.4}, "Ru 4d": {"electrons_per_atom": 7.6, "centre_eV": -2.11, "lower_mark_eV": -3.4, "upper_mark_eV": -1.1}}, "states_at_the_fermi_level_per_eV_per_atom": 0.53, "mean_states_per_eV_per_atom_in_ranges_from_the_fermi_level": {"−1.5 to 0 eV": 0.91, "−0.3 to 0 eV": 0.58, "0 to 0.3 eV": 0.51, "0 to 1.5 eV": 0.82}, "shares_at_the_fermi_level_percent": {"Sc 3d": 52, "Ni 3d": 10, "Ru 4d": 5, "the rest": 34}, "states_at_the_fermi_level_per_eV_per_atom_of_its_element": {"Sc 3d": 0.48, "Ni 3d": 0.18, "Ru 4d": 0.17}}, "structure": {"cell": {"a": 4.448, "c": 21.742}, "sites": [["Sc", "6c", 0, 0, 0.1252], ["Sc", "6c", 0, 0, 0.3772], ["Ni", "6c", 0, 0, 0.253], ["Ru", "3a", 0, 0, 0]], "relaxed_in": "r²SCAN", "starting_structure": "a calculated one from the Alexandria database"}, "ground_state": {"method": "r²SCAN", "program": "our DFT code", "energy_above_hull_meV_per_atom": 46, "magnetic_order": "none"}, "notes_on_the_results": {"notes": ["Within 1.5 eV of the Fermi level the density of states, per eV and atom and averaged over about 0.1 eV, is highest (2.16) at the lower end of that range. Within 1.5 eV of the Fermi level it is lowest (0.45) at +0.40 eV."]}, "run_times": {"this_property": ["Our DFT code, r²SCAN single point with density of states (7 atoms, 9×9×9 k-mesh, 17×17×17 k-mesh for the density of states): 22 s on 16 vCPUs (AMD EPYC)."]}}